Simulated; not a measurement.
{"formula": "Zr4Rh", "space_group": "I4/m", "property": "relaxed structure and formation energy", "method": {"name": "r²SCAN", "program": "dft", "known_error": "On alloys and other crystals with few anions or none in our tests, it missed measured formation enthalpies by 0.05 eV per atom and volumes by 1.5% on average. Its competing phases and elements may have used any of our builds. Put on one zero, their energies agreed within 0.13 meV per atom in nine of ten, but about one magnetic run in fifty ended in another state."}, "notes": ["A learned potential took the relaxation's first steps, and DFT finished it. No distortion of lower symmetry was looked for, except any that an order of spins or orbitals brings, so the crystal may be unstable against one.", "The hull is built from a list of measured and predicted phases of these elements, in the same method. Most of those were relaxed by a learned potential and then loosely by DFT, which in a few left the potential's cell as it was.", "In our tests the cohesive energies of 22 transition metals missed by 0.4 eV per atom on average, and a compound carries its elements' errors in proportion.", "The states at the Fermi level are averaged over about 0.1 eV.", "The formation energy is relative to ω-Zr (lower in r²SCAN than its usual form) and fcc Rh.", "Our list of phases has no other structure of this formula, so none was compared."], "values": {"formation_energy_eV_per_atom": -0.335, "energy_above_hull_meV_per_atom": 19, "cohesive_energy_eV_per_atom": 5.98, "band_gap_eV": 0.0, "states_at_fermi_level_per_eV_per_atom": 1.03, "unenhanced_sommerfeld_coefficient_mJ_per_K2_per_mol_of_atoms": 2.44, "density_g_per_cm3": 7.48, "volume_Å3_per_atom": 20.76, "magnetic_order": "none", "dimensions_of_bonding": 3, "is_polar": false, "nearest_neighbours_Å": {"Zr–Rh": 2.85}, "neighbours": {"Zr": "2 Rh at 2.85 Å and 11 Zr at 3.11 to 3.71 Å [1 more Rh at 3.67 Å]", "Rh": "8 Zr at 2.85 Å [cube]"}, "shortest_distances_of_other_pairs_Å": {"Rh–Rh": 3.38}, "lowest_mixture_of_other_formulas": [{"formula": "Zr7Rh3", "space_group": "P6_3mc", "share_of_atoms": 0.667, "formation_energy_eV_per_atom": -0.532, "structure_is_from": "Alexandria"}, {"formula": "Zr", "share_of_atoms": 0.333}], "energy_above_that_mixture_meV_per_atom": 19}, "structure": {"cell": {"a": 7.835, "c": 3.381}, "sites": [["Zr", "8h", 0.2206, 0.4139, 0], ["Rh", "2a", 0, 0, 0]], "relaxed_in": "r²SCAN", "before_relaxation": {"source": "a calculated one from the Alexandria database", "space_group": "I4/m", "cell": {"a": 7.867, "c": 3.371}, "sites": [["Zr", "8h", 0.2182, 0.4128, 0], ["Rh", "2a", 0, 0, 0]]}}, "notes_on_the_results": {"notes": ["The relaxed crystal is itself among the listed phases, one from Alexandria.", "No lower state came from starting with parallel or opposed spins."]}, "run_times": {"relaxation_and_ground_state": ["The learned potential PET-MAD, first guess at the structure, which DFT may not use (5 atoms): 15 s on 4 vCPUs (AMD EPYC).", "r²SCAN single point, 16 runs: from 7 s (5 atoms, 81 k-points, spin-polarised) to 29 s (5 atoms, 375 k-points, spin-polarised, light settings) on 4 vCPUs (AMD EPYC), summing to 4.2 min.", "r²SCAN single point, 2 runs (10 atoms, 192 k-points, spin-polarised, light settings): 13 to 22 s each on 16 vCPUs (AMD EPYC).", "r²SCAN relaxation (5 atoms, 375 k-points, 4 steps): 12 s on 4 vCPUs (AMD EPYC).", "r²SCAN single point with band energies (5 atoms, 648 k-points, bands at 317 k-points): 15 s on 4 vCPUs (AMD EPYC).", "Together these used 29 vCPU-minutes."]}}